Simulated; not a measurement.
{"material": "Cu(111) on MoO₂(100) (tugarinovite structure)", "family": "metal films on metallic oxides", "design": {"metal": "Cu(111)", "substrate": "MoO2(100)"}, "interface": "Cu(111) on MoO₂(100) (tugarinovite structure)", "metal_structure": "fcc", "model": "A clean film on a clean face, at 0 K. It is strained to a common cell with at least six of its atoms to a layer, and never to a smaller one or a multiple of that, even where the two lattices match, so it usually meets the face at many different sites. The work of adhesion is the work to part them, or twice the metal's surface energy if that is less. The contact angle follows from it by the Young–Dupré equation.", "method": "r²SCAN+rVV10 with PAW at 450 eV, in the DFT code. The learned potential PET-MAD searched for the face's reconstruction and the film's placing, and DFT relaxed the lowest that it found, with the ceramic's lower half held and the film's outer layers rigid. There is no dipole correction. Each material's crystal and surface energy, and an insulator's band edges, were calculated once beforehand, and aren't among this design's timed runs.", "check_against_measurements": {"summary": "No measurement of wetting was found for these crystals, so the values are unchecked. On insulating oxides and halides, the same method's changes were 0.73 J/m² off, against 0.84 for predicting none.", "properties": {}}, "known_limit": "There is no Hubbard U, and no spin unless the metal is a magnet, so the oxide's metal ions at the cut face may be poorly described.", "work_of_adhesion_J_per_m2": 1.44, "work_to_part_J_per_m2": 1.44, "work_to_part_before_sides_relax_J_per_m2": 1.76, "work_to_part_by_PET_MAD_J_per_m2": 1.0, "given_back_as_sides_relax_J_per_m2": {"film": 0.06, "ceramic": 0.25}, "contact_angle_degrees": 103, "metal_surface_energy_J_per_m2": 1.85, "ceramic_surface_energy_mean_of_both_faces_J_per_m2": 1.7, "first_layer_above_highest_ceramic_atom_angstrom": 1.78, "first_layer_to_nearest_ceramic_atom": {"Cu–O": {"least_angstrom": 1.95, "mean_angstrom": 2.4, "film_atoms": 15, "film_atoms_near_the_least": 9, "near_means_within_angstrom": 0.35}, "Cu–Mo": {"least_angstrom": 2.73, "mean_angstrom": 2.95, "film_atoms": 15, "film_atoms_near_the_least": 11, "near_means_within_angstrom": 0.35}}, "in_the_top_angstrom_of_a_cell_of_the_bare_face": "2 O and 2 Mo", "area_angstrom2": 82.1, "film_principal_strains": [0.0414, -0.043], "angle_as_laid_between_film_shortest_in_plane_bond_and_face_shortest_repeat_degrees": 8.2, "k_mesh": [4, 3, 1], "crystals": ["MoO₂ is indexed in P21/c, with a = 5.522 Å, b = 4.864 Å, c = 5.625 Å, β = 120.2°, as DFT relaxed it. It started from the Materials Project's entry mp-559140, which PET-MAD relaxed first."], "structure_relaxed_by_PET_MAD": {"cell_angstrom": [[4.864, 5.625, 0.0], [-9.727, 5.625, 0.0], [0.0, 0.0, 27.419]], "elements": ["O", "O", "O", "O", "O", "O", "Mo", "Mo", "Mo", "Mo", "Mo", "Mo", "O", "O", "O", "O", "O", "O", "O", "O", "O", "O", "O", "O", "Mo", "Mo", "Mo", "Mo", "Mo", "Mo", "O", "O", "O", "O", "O", "O", "O", "O", "O", "O", "O", "O", "Mo", "Mo", "Mo", "Mo", "Mo", "Mo", "O", "O", "O", "O", "O", "O", "O", "O", "O", "O", "O", "O", "Mo", "Mo", "Mo", "Mo", "Mo", "Mo", "O", "O", "O", "O", "O", "O", "Cu", "Cu", "Cu", "Cu", "Cu", "Cu", "Cu", "Cu", "Cu", "Cu", "Cu", "Cu", "Cu", "Cu", "Cu", "Cu", "Cu", "Cu", "Cu", "Cu", "Cu", "Cu", "Cu", "Cu", "Cu", "Cu", "Cu", "Cu", "Cu", "Cu", "Cu", "Cu", "Cu", "Cu", "Cu", "Cu", "Cu", "Cu", "Cu", "Cu", "Cu", "Cu", "Cu", "Cu", "Cu", "Cu", "Cu", "Cu", "Cu", "Cu", "Cu", "Cu", "Cu", "Cu", "Cu", "Cu", "Cu", "Cu", "Cu", "Cu"], "positions_angstrom": [[-3.515, 7.728, 5.5], [1.348, 2.103, 5.5], [-3.515, 2.103, 5.5], [-3.781, 10.54, 5.5], [1.083, 4.915, 5.5], [-3.781, 4.915, 5.5], [-2.582, 9.349, 6.249], [2.281, 3.724, 6.249], [-2.582, 3.724, 6.249], [-4.713, 6.536, 6.249], [0.151, 0.911, 6.249], [0.151, 6.536, 6.249], [-1.074, 8.073, 6.699], [-5.938, 8.073, 6.699], [-1.074, 2.448, 6.699], [-6.222, 5.261, 6.699], [3.506, 5.261, 6.699], [-1.358, 5.261, 6.699], [-3.494, 8.911, 7.858], [1.37, 3.286, 7.858], [-3.494, 3.286, 7.858], [-3.802, 6.098, 7.859], [-8.666, 6.098, 7.859], [1.062, 6.098, 7.859], [-7.222, 4.856, 8.401], [2.506, 4.856, 8.401], [-2.358, 4.856, 8.401], [-0.074, 7.669, 8.402], [-4.938, 7.669, 8.402], [-0.074, 2.043, 8.402], [-5.816, 3.716, 9.159], [-5.816, 9.342, 9.159], [-0.953, 3.716, 9.159], [-1.479, 6.529, 9.159], [-6.343, 6.529, 9.159], [-1.479, 0.904, 9.159], [-8.243, 4.892, 10.212], [1.484, 4.898, 10.215], [-3.38, 4.894, 10.209], [-3.919, 7.704, 10.206], [0.944, 2.084, 10.209], [0.952, 7.709, 10.207], [-2.472, 6.574, 10.998], [-7.34, 6.57, 10.993], [2.393, 6.579, 10.999], [-4.824, 9.387, 10.99], [0.042, 3.766, 10.996], [-4.817, 3.767, 10.992], [-5.903, 5.35, 11.56], [3.82, 5.347, 11.552], [-1.059, 5.336, 11.56], [-1.372, 8.146, 11.545], [-6.248, 8.153, 11.557], [-1.375, 2.527, 11.572], [-3.5, 6.16, 12.646], [-8.367, 6.144, 12.638], [1.364, 6.154, 12.634], [-3.795, 8.965, 12.627], [1.065, 3.336, 12.642], [-3.776, 3.352, 12.633], [-2.386, 7.741, 13.217], [-7.262, 7.722, 13.208], [-2.394, 2.106, 13.229], [-4.902, 4.911, 13.226], [-4.915, 10.529, 13.227], [-0.034, 4.915, 13.225], [-1.043, 6.494, 13.901], [-5.948, 6.482, 13.965], [-1.09, 0.831, 13.95], [-6.209, 3.665, 13.828], [-6.234, 9.298, 13.849], [-1.334, 3.652, 13.942], [-3.615, 9.53, 15.745], [-2.043, 11.464, 15.699], [-4.561, 11.773, 15.684], [-7.159, 12.132, 15.708], [-0.251, 13.18, 15.664], [-3.058, 13.661, 15.843], [-5.511, 14.087, 15.741], [-8.171, 14.354, 15.761], [-1.01, 9.174, 15.76], [-1.333, 15.414, 15.774], [-3.874, 15.914, 15.801], [-6.558, 16.285, 15.742], [0.708, 10.961, 15.831], [-4.856, 18.121, 15.628], [2.184, 12.915, 15.857], [-2.37, 8.767, 17.824], [-0.784, 10.645, 17.794], [-3.348, 11.027, 17.767], [-5.946, 11.359, 17.777], [0.844, 12.503, 17.848], [-1.714, 12.899, 17.787], [-4.372, 13.257, 17.828], [-6.901, 13.622, 17.792], [-9.533, 14.021, 17.792], [-0.101, 14.746, 17.804], [-2.701, 15.141, 17.844], [-5.298, 15.52, 17.815], [-7.863, 15.875, 17.841], [-3.673, 17.414, 17.774], [-6.244, 17.76, 17.793], [-1.162, 8.01, 19.863], [0.46, 9.885, 19.863], [-2.134, 10.26, 19.863], [-4.728, 10.635, 19.863], [2.081, 11.76, 19.863], [-0.513, 12.135, 19.863], [-3.107, 12.51, 19.863], [-5.701, 12.885, 19.863], [-8.295, 13.26, 19.863], [1.108, 14.01, 19.863], [-1.486, 14.385, 19.863], [-4.08, 14.76, 19.863], [-6.674, 15.135, 19.863], [-2.459, 16.635, 19.863], [-5.053, 17.01, 19.863], [-3.54, 9.76, 21.919], [-1.918, 11.635, 21.919], [-4.512, 12.01, 21.919], [-7.106, 12.385, 21.919], [-0.297, 13.51, 21.919], [-2.891, 13.885, 21.919], [-5.485, 14.26, 21.919], [-8.079, 14.635, 21.919], [-0.946, 9.385, 21.919], [-1.27, 15.76, 21.919], [-3.864, 16.135, 21.919], [-6.458, 16.51, 21.919], [0.676, 11.26, 21.919], [-4.836, 18.385, 21.919], [2.297, 13.135, 21.919]]}, "structure_relaxed_by_DFT": {"cell_angstrom": [[4.864, 5.625, 0.0], [-9.727, 5.625, 0.0], [0.0, 0.0, 27.419]], "elements": ["O", "O", "O", "O", "O", "O", "Mo", "Mo", "Mo", "Mo", "Mo", "Mo", "O", "O", "O", "O", "O", "O", "O", "O", "O", "O", "O", "O", "Mo", "Mo", "Mo", "Mo", "Mo", "Mo", "O", "O", "O", "O", "O", "O", "O", "O", "O", "O", "O", "O", "Mo", "Mo", "Mo", "Mo", "Mo", "Mo", "O", "O", "O", "O", "O", "O", "O", "O", "O", "O", "O", "O", "Mo", "Mo", "Mo", "Mo", "Mo", "Mo", "O", "O", "O", "O", "O", "O", "Cu", "Cu", "Cu", "Cu", "Cu", "Cu", "Cu", "Cu", "Cu", "Cu", "Cu", "Cu", "Cu", "Cu", "Cu", "Cu", "Cu", "Cu", "Cu", "Cu", "Cu", "Cu", "Cu", "Cu", "Cu", "Cu", "Cu", "Cu", "Cu", "Cu", "Cu", "Cu", "Cu", "Cu", "Cu", "Cu", "Cu", "Cu", "Cu", "Cu", "Cu", "Cu", "Cu", "Cu", "Cu", "Cu", "Cu", "Cu", "Cu", "Cu", "Cu", "Cu", "Cu", "Cu", "Cu", "Cu", "Cu", "Cu", "Cu", "Cu"], "positions_angstrom": [[-3.515, 7.728, 5.5], [1.348, 2.103, 5.5], [-3.515, 2.103, 5.5], [-3.781, 10.54, 5.5], [1.083, 4.915, 5.5], [-3.781, 4.915, 5.5], [-2.582, 9.349, 6.249], [2.281, 3.724, 6.249], [-2.582, 3.724, 6.249], [-4.713, 6.536, 6.249], [0.151, 0.911, 6.249], [0.151, 6.536, 6.249], [-1.074, 8.073, 6.699], [-5.938, 8.073, 6.699], [-1.074, 2.448, 6.699], [-6.222, 5.261, 6.699], [3.506, 5.261, 6.699], [-1.358, 5.261, 6.699], [-3.494, 8.911, 7.858], [1.37, 3.286, 7.858], [-3.494, 3.286, 7.858], [-3.802, 6.098, 7.859], [-8.666, 6.098, 7.859], [1.062, 6.098, 7.859], [-7.222, 4.856, 8.401], [2.506, 4.856, 8.401], [-2.358, 4.856, 8.401], [-0.074, 7.669, 8.402], [-4.938, 7.669, 8.402], [-0.074, 2.043, 8.402], [-5.816, 3.716, 9.159], [-5.816, 9.342, 9.159], [-0.953, 3.716, 9.159], [-1.479, 6.529, 9.159], [-6.343, 6.529, 9.159], [-1.479, 0.904, 9.159], [-8.239, 4.879, 10.209], [1.489, 4.885, 10.21], [-3.376, 4.883, 10.203], [-3.924, 7.696, 10.207], [0.942, 2.073, 10.208], [0.947, 7.7, 10.205], [-2.483, 6.566, 10.982], [-7.348, 6.563, 10.986], [2.382, 6.57, 10.984], [-4.824, 9.38, 10.98], [0.047, 3.756, 10.985], [-4.818, 3.761, 10.979], [-5.912, 5.336, 11.54], [3.811, 5.332, 11.532], [-1.059, 5.327, 11.536], [-1.374, 8.139, 11.52], [-6.245, 8.14, 11.535], [-1.373, 2.514, 11.546], [-3.515, 6.144, 12.625], [-8.39, 6.138, 12.617], [1.346, 6.147, 12.613], [-3.796, 8.954, 12.621], [1.073, 3.328, 12.626], [-3.779, 3.338, 12.614], [-2.389, 7.707, 13.154], [-7.263, 7.689, 13.164], [-2.397, 2.079, 13.173], [-4.913, 4.877, 13.184], [-4.938, 10.502, 13.185], [-0.054, 4.884, 13.175], [-1.038, 6.506, 13.89], [-5.93, 6.498, 13.942], [-1.092, 0.847, 13.937], [-6.245, 3.674, 13.815], [-6.265, 9.31, 13.84], [-1.364, 3.671, 13.921], [-3.595, 9.535, 15.698], [-2.042, 11.476, 15.659], [-4.553, 11.785, 15.657], [-7.148, 12.148, 15.687], [-0.251, 13.198, 15.65], [-3.038, 13.678, 15.823], [-5.493, 14.094, 15.695], [-8.17, 14.378, 15.716], [-1.007, 9.186, 15.723], [-1.315, 15.433, 15.743], [-3.863, 15.922, 15.782], [-6.552, 16.29, 15.711], [0.7, 10.984, 15.805], [-4.851, 18.129, 15.598], [2.201, 12.915, 15.841], [-2.364, 8.779, 17.782], [-0.782, 10.656, 17.751], [-3.341, 11.037, 17.726], [-5.94, 11.371, 17.738], [0.851, 12.511, 17.807], [-1.702, 12.909, 17.747], [-4.367, 13.267, 17.782], [-6.893, 13.638, 17.744], [-9.527, 14.029, 17.741], [-0.09, 14.756, 17.756], [-2.686, 15.151, 17.802], [-5.294, 15.532, 17.768], [-7.853, 15.886, 17.791], [-3.666, 17.426, 17.736], [-6.234, 17.77, 17.756], [-1.147, 8.007, 19.81], [0.474, 9.882, 19.81], [-2.12, 10.257, 19.81], [-4.714, 10.632, 19.81], [2.095, 11.757, 19.81], [-0.499, 12.132, 19.81], [-3.093, 12.507, 19.81], [-5.687, 12.882, 19.81], [-8.281, 13.257, 19.81], [1.122, 14.007, 19.81], [-1.471, 14.382, 19.81], [-4.065, 14.757, 19.81], [-6.659, 15.132, 19.81], [-2.444, 16.632, 19.81], [-5.038, 17.007, 19.81], [-3.525, 9.757, 21.866], [-1.904, 11.632, 21.866], [-4.498, 12.007, 21.866], [-7.092, 12.382, 21.866], [-0.282, 13.507, 21.866], [-2.876, 13.882, 21.866], [-5.47, 14.257, 21.866], [-8.064, 14.632, 21.866], [-0.931, 9.382, 21.866], [-1.255, 15.757, 21.866], [-3.849, 16.132, 21.866], [-6.443, 16.507, 21.866], [0.69, 11.257, 21.866], [-4.822, 18.382, 21.866], [2.311, 13.132, 21.866]]}, "run_times": ["search of a film's placings with PET-MAD (132 atoms): 89 s on 16 vCPUs (AMD EPYC).", "r²SCAN+rVV10 relaxation of a slab, 5 runs (60 to 132 atoms): 53 to 711 s each on 16 vCPUs (AMD EPYC)."]}